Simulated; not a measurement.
{"step": "Ru(hfac)2(CO)2* → Ru(CF3C(O)CC(CF3)O)(hfac)(CO)2* + H*", "covered_by": "Si*, 20 in the cell, or 12.6 a nm²", "abbreviations": {"hfac": "hexafluoroacetylacetonate, C5HO2F6"}, "face": "Ru(0001)", "about": "Part of a network of reactions for the thermal atomic layer deposition of Ru on itself. The slab was cut from the crystal at rev-vdW-DF2's lattice (a = 2.711, c = 4.276 Å), and is 6.4 Å thick, with its lowest 50% of atoms held. In rev-vdW-DF2's tests of this slab with Cl, CO and an adatom, a finer k-mesh than the energies' moved an energy of adsorption by up to 0.01 eV (0.5%), a wider cell (where the site was the same) by 0.01 eV (0.6%), and more held layers by 0.07 eV (3.3%), where the percentages are of those energies' mean size.", "method": "Plane-wave PAW DFT in our DFT code. rev-vdW-DF2 made the structures and vibrations, from starts that learned potentials proposed, and r²SCAN+rVV10, optB88-vdW and RPBE are single points on those structures. optB88-vdW is close kin to rev-vdW-DF2, so their agreement shows little. RPBE has no dispersion, so it binds large fragments too weakly, to the slab and to each other. A star marks what is adsorbed. Energies are electronic, with no zero-point energy unless they say so. PET-MAD ran with D3 dispersion. The slab is Ru100, with its lowest 50 atoms held, in a cell of 1.59 nm² by 30 Å, with a dipole correction. Its k-mesh is 2×2 shifted for structures and 3×3 shifted for energies, which are extrapolated from a Gaussian smearing of 0.2 eV. Each energy had a search for lower electronic states. rev-vdW-DF2's also tested for a magnet, and the other methods have spin only where it found one. In a bond or a structure the slab's atoms are marked (s) and the layer's (l), and z is from the slab's highest atom under the layer alone. Atoms count as bonded within 1.22 times the sum of their covalent radii plus 0.1 Å, and hollows of different stacking aren't told apart. Wavenumbers are with the slab held still, so by the reduced mass the stretch of a bond to one of its atoms is too low, by up to about half where that atom is much the lighter. The layer is held still too, so the stretch of a heavy atom's bond to one of its light atoms can be several times too low. The layer serves as the surface. Its atoms stay near their places in the lowest arrangement found in which all touch the slab, and none of the slab's moves by over about 1.8 Å. Each energy is taken against that layer alone. Whatever the equation names is added to the whole layer. Whether such a layer would form, or last at a process's temperature, isn't tested here. Each reactant and product is at its lowest found, in a cell of its own with the whole layer. But Ru(hfac)2(CO)2* was sought by landing the free molecule, so a lower form may lie behind a barrier. A path may pass through such a form, and the values still count from the given one.", "the_layer_alone_in_rev-vdW-DF2": {"copies_by_their_bonds": {"Si to 3 Ru": 17, "Si to 2 Ru": 3}, "contacts_of_bonding_length_between_copies": {"Si–Si": 27}}, "search": "The learned potential PET-MAD began 18 scans and 40 guesses with the bonds half made, and refined the lowest. Another search began from a low pose of Ru(hfac)2(CO)2* that DFT had relaxed. DFT tried only the lowest few paths, and a lower one may exist. Moves between sites are taken to be faster than the step.", "known_errors": ["Against 15 barriers of small molecules on Ru, Rh, Ir and NiAl, derived from measurements (three are those of functionals that match molecular beams, one of them RPBE), the mean absolute error was 0.41 eV (46% of the mean size) in rev-vdW-DF2, 0.50 (55%) in r²SCAN+rVV10, 0.35 (39%) in optB88-vdW and 0.16 (18%) in RPBE. On average rev-vdW-DF2 put the 7 from the gas 0.56 eV (77%) too low, the 5 splittings on the surface 0.29 eV (31%) too low and the 3 recombinations 0.28 eV (22%) too high. In rev-vdW-DF2, 29 differences between them of over 0.2 eV (0.87 on average) were 58% off, and 86% had the right sign. So rev-vdW-DF2 missed our pass mark (0.2 eV and 25%, with differences under 50% off and 85% right in sign). RPBE met it. Trends between faces are barely tested. No measured case had a halogen, a precursor or a large ligand, or was on Mo or a silicide.", "In all 26 whole reactions that were checked against tabulated enthalpies (of metal halides, carbonyls and RuO₄), all four methods put the way from the gaseous precursor to the film too far uphill, by a mean 1.6 to 1.9 eV a molecule (47% to 57% of the mean size). Their spread doesn't show this error, and how it's shared among the steps is unknown.", "That check is of clean faces. Among spectators only two values were checked, water's binding among O on Ru and CO's barrier to burning among O on Rh (with 0.44 of a layer, against the measured 0.5), and the mean absolute error was 0.18 eV (20% of the mean size) in rev-vdW-DF2, 0.33 (37%) in r²SCAN+rVV10, 0.18 (21%) in optB88-vdW and 0.27 (30%) in RPBE. These are too few for a pass.", "A lower arrangement may exist. A fragment that is no step's reactant has seldom had such a start.", "Of 161 random states and tops on covered faces, a search twice as long from another seed found one lower by over 0.1 eV for 29 (18%), by 1.12 eV at most, and only a higher one for 25. It found one for 1 of the 2 that had none.", "In 14 random cases with no spin in the narrower cells, VASP's r²SCAN+rVV10 gave the saddles' heights over their two ends within 0.008 eV of this program's on average (1.0% of their mean size), and 0.04 eV at worst."], "outcome": "The top is a saddle that was converged on DFT's forces, with a negative curvature along its mode. DFT relaxations from its two sides gave the structures before and after it. Those could stop at 0.05 eV/Å, so either may be a shelf and no true minimum.", "top_above_the_reactants_eV": {"clean": {"rev-vdW-DF2": 1.19, "r²SCAN+rVV10": 1.27, "optB88-vdW": 1.27, "RPBE": 1.25}}, "top_above_the_free_molecule_eV": {"clean": {"rev-vdW-DF2": -2.16, "r²SCAN+rVV10": -3.19, "optB88-vdW": -2.21, "RPBE": 2.28}}, "rates": {"about": "By transition-state theory, at kT/h over the highest in free energy of the top and the two sides, with no tunnelling, diffusion or count of equivalent paths. Where two fragments meet, a constant is per site, and is to be multiplied by both coverages. The adsorbate's atoms vibrate harmonically on a rigid slab, with imaginary modes and those under 50 cm⁻¹ raised to that, which understates the entropy of what is loosely bound. They leave out the layer's own vibrations and the entropy of its arrangements. The products apart have no energy here, so no rise to them is counted.", "°C": [200, 300, 400], "from_the_gas": {"about": "Of an ideal gas that is trapped at every collision, and then either leaves or takes this step, on 15 sites a nm².", "collisions_per_site_and_s_at_10_Pa": [3400.0, 3100.0, 2800.0], "log10_chance_per_collision": {"rev-vdW-DF2": [0.0, -0.5, -1.4], "r²SCAN+rVV10": [0.0, 0.0, 0.0], "optB88-vdW": [0.0, 0.0, -0.4], "RPBE": [-30.8, -26.8, -24.0], "range": [30.8, 26.8, 24.0], "range_without_RPBE": [0.0, 0.5, 1.4]}}}, "in_rev-vdW-DF2": {"apart": {"Ru(hfac)2(CO)2*": "Ru to 1 Si; C to 2 Si; O to 1 Si (×3); C to 1 Si (×3)", "H*": "H to 1 Si"}, "along_the_path": {"before": {"eV_against_the_top_on_the_structures_mesh": -0.79, "parting_C22–H23_Å": 1.11, "bonded": "C to 1 Si (×3); O to 1 Si (×2)"}, "top": {"eV_against_the_top_on_the_structures_mesh": 0.0, "parting_C22–H23_Å": 1.56, "bonded": "C to 1 Si (×3); O to 1 Si (×2); H to 1 Si"}, "after": {"eV_against_the_top_on_the_structures_mesh": -0.93, "parting_C22–H23_Å": 3.28, "bonded": "C to 1 Si (×3); O to 1 Si (×2); H to 1 Si"}}, "at_the_top": {"bonds_to_the_slab_Å": {"C4–Si(l)": [1.96], "O5–Si(l)": [1.75], "C22–Si(l)": [1.95], "H23–Si(l)": [1.8], "C24–Si(l)": [1.93], "O25–Si(l)": [1.83]}, "own_bonds_Å": {"Ru1–C2": 1.84, "C2–O3": 1.15, "Ru1–C4": 1.9, "C4–O5": 1.33, "Ru1–O6": 2.15, "O6–C7": 1.26, "C7–C8": 1.4, "C8–C10": 1.39, "Ru1–O11": 2.08, "C10–O11": 1.28, "C10–C12": 1.54, "C12–F13": 1.35, "C12–F14": 1.35, "C12–F15": 1.35, "C7–C16": 1.54, "C16–F17": 1.35, "C16–F18": 1.35, "C16–F19": 1.35, "Ru1–O20": 2.06, "O20–C21": 1.27, "C21–C22": 1.43, "C22–C24": 1.53, "Ru1–O25": 2.21, "C24–O25": 1.46, "C24–C26": 1.56, "C26–F27": 1.37, "C26–F28": 1.35, "C26–F29": 1.35, "C21–C30": 1.54, "C30–F31": 1.36, "C30–F32": 1.35, "C30–F33": 1.34}, "bader_charge_e": -3.52, "bader_charges_e": {"Ru1": 1.28, "C2": 0.99, "O3": -1.08, "C4": -0.11, "O5": -1.3, "O6": -1.09, "C7": 0.85, "C8": -0.02, "C10": 0.78, "O11": -1.08, "C12": 1.76, "F13": -0.61, "F14": -0.63, "F15": -0.65, "C16": 1.77, "F17": -0.63, "F18": -0.61, "F19": -0.62, "O20": -1.05, "C21": 0.81, "C22": -0.68, "C24": -0.13, "O25": -1.24, "C26": 1.75, "F27": -0.65, "F28": -0.64, "F29": -0.62, "C30": 1.77, "F31": -0.63, "F32": -0.64, "F33": -0.61}, "work_function_eV": {"the_layer_alone": 4.93, "with_it": 5.25}, "wavenumbers_cm-1": "1279i 13 22 26 33 35 44 55 58 65 72 73 82 85 93 96 103 111 126 145 151 165 180 183 202 215 220 244 245 256 259 267 278 290 317 330 337 373 380 393 446 466 472 479 488 490 493 505 510 511 519 532 540 563 565 570 579 594 596 646 661 691 695 701 718 745 747 792 795 809 814 883 928 933 964 1037 1051 1057 1067 1081 1082 1099 1117 1121 1129 1135 1139 1141 1146 1169 1208 1277 1291 1457 1464 1530 1582 2013 3141"}}, "notes": ["Ru(hfac)2(CO)2* is taken as it lands from the gas, with no full bond from its Ru to the slab. A form with one may be much lower, and may be the one in which it lands on another face.", "In RPBE the reactant lies above the free molecule at this structure, so barriers and rates from that state mean little there."], "doubts": ["Some of these results are doubtful; see the notes after them."], "notes_on_the_results": {"doubts": ["In rev-vdW-DF2 3 of 7 starts of Ru(hfac)2(CO)2* didn't stay as they were. The lowest of those moved an atom of the surface by 1.8 Å, 1.06 eV above the given state.", "In rev-vdW-DF2 2 of 4 starts of H* didn't stay as they were. The lowest of those moved an atom of the surface by 1.8 Å, 0.24 eV above the given state."]}, "run_times": ["a search for a fragment's layers with the learned potential PET-MAD (137 atoms): 3,958 s on 16 vCPUs (AMD EPYC).", "anneals by molecular dynamics, and relaxations with a learned potential, and not DFT (120 atoms): 50 s on one shared H100.", "relaxations with a learned potential, and not DFT (120 atoms): 1 s on one shared H100.", "rev-vdW-DF2 relaxation of a slab in our DFT code, 5 runs (120 atoms): 165 to 565 s each on 16 vCPUs (AMD EPYC, Intel Xeon).", "rev-vdW-DF2 single point on a slab in our DFT code, with a search for lower electronic states, 3 runs (120 atoms): 135 to 1,094 s each on 16 vCPUs (Intel Xeon).", "a search for a fragment's poses with the learned potential PET-MAD (153 atoms): 1,843 s on 16 vCPUs (Intel Xeon).", "a search for a step's saddles with the learned potential PET-MAD, 2 runs (153 atoms): 3,431 to 3,675 s each on 16 vCPUs (Intel Xeon).", "rev-vdW-DF2 search for a saddle and its ends in our DFT code, with the learned potential PET-MAD choosing the steps, 2 runs (153 atoms): 2,815 to 8,143 s each on 16 vCPUs (Intel Xeon).", "a run of our DFT code that needed more memory, 3 runs (120 to 153 atoms): 196 to 652 s each on 16 vCPUs (AMD EPYC, Intel Xeon).", "rev-vdW-DF2 single point on a slab in our DFT code, with a search for lower electronic states, 3 runs (120 to 153 atoms): 596 to 1,443 s each on 32 vCPUs (AMD EPYC, Intel Xeon).", "r²SCAN+rVV10 single point on a slab in our DFT code, with a search for lower electronic states, 3 runs (120 to 153 atoms): 345 to 799 s each on 16 vCPUs (AMD EPYC).", "optB88-vdW single point on a slab in our DFT code, with a search for lower electronic states, 3 runs (120 to 153 atoms): 121 to 241 s each on 16 vCPUs (AMD EPYC, Intel Xeon).", "RPBE single point on a slab in our DFT code, with a search for lower electronic states, 3 runs (120 to 153 atoms): 122 to 165 s each on 16 vCPUs (AMD EPYC, Intel Xeon).", "rev-vdW-DF2 force constants of an adsorbate by finite differences in our DFT code, 6 runs (153 atoms): 1,571 to 5,208 s each on 16 vCPUs (AMD EPYC, Intel Xeon)."]}